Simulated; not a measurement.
{"formula": "LiSr2IO6", "space_group": "C2/m", "property": "relaxed structure and formation energy", "method": {"name": "r²SCAN", "program": "dft", "known_error": "On oxides and halides in our tests, it missed measured formation enthalpies by 0.07 eV per atom and volumes by 1% on average. Its competing phases and elements may have used any of our builds. Put on one zero, their energies agreed within 0.13 meV per atom in nine of ten, but about one magnetic run in fifty ended in another state."}, "notes": ["A learned potential took the relaxation's first steps, and DFT finished it. No distortion of lower symmetry was looked for, except any that an order of spins or orbitals brings, so the crystal may be unstable against one.", "The values with spin–orbit coupling rest on a further run, with no atom moved. All the others leave it out.", "The hull is built from a list of measured and predicted phases of these elements, in the same method. Most of those were relaxed by a learned potential and then loosely by DFT, which in a few left the potential's cell as it was.", "A label such as O1 counts that element's sites, in the structure's order.", "The formation energy is relative to bcc Li, fcc Sr (ferromagnetic in r²SCAN, unlike the real metal; the moments lower that metal by about 8 meV per Sr atom), solid I₂ and O₂ molecules.", "The gap in r²SCAN is typically 20 to 30% too narrow, by our tests."], "values": {"formation_energy_eV_per_atom": -2.027, "energy_above_hull_meV_per_atom": 0, "cohesive_energy_eV_per_atom": 4.37, "band_gap_eV": 3.44, "gap_is_direct": true, "least_direct_gap_eV": 3.44, "density_g_per_cm3": 5.42, "volume_Å3_per_atom": 12.42, "magnetic_order": "none", "formation_energy_with_spin_orbit_eV_per_atom": -2.017, "band_gap_with_spin_orbit_eV": 3.45, "least_direct_gap_with_spin_orbit_eV": 3.45, "dimensions_of_bonding": 3, "is_polar": false, "nearest_neighbours_Å": {"I–O": 1.87, "Li–O": 2.1, "Sr–O": 2.58}, "neighbours": {"Li": "6 O (2 at 2.10 and 4 at 2.11 Å) [LiO₆ octahedron]", "Sr": "12 O at 2.58 to 3.06 Å [SrO₁₂ cuboctahedron]", "I": "6 O (2 at 1.87 and 4 at 1.88 Å) [IO₆ octahedron]", "O1": "1 I at 1.87 Å, 1 Li at 2.10 Å and 4 Sr (1 at 2.58, 2 at 2.81 and 1 at 3.06 Å)", "O2": "1 I at 1.88 Å, 1 Li at 2.11 Å and 4 Sr at 2.67 to 2.94 Å"}, "shortest_distances_of_other_pairs_Å": {"Li–Sr": 3.42, "Sr–I": 3.42, "Sr–Sr": 3.94}, "lowest_mixture_of_other_formulas": [{"formula": "Sr5I2O12", "space_group": "Pnma", "share_of_atoms": 0.76, "formation_energy_eV_per_atom": -2.079, "structure_is_by_analogy": true}, {"formula": "Li5IO6", "space_group": "P3_112", "share_of_atoms": 0.24, "formation_energy_eV_per_atom": -1.684, "structure_is_from": "the Materials Project"}], "energy_above_that_mixture_meV_per_atom": -42}, "structure": {"cell": {"a": 9.686, "b": 5.587, "c": 5.635, "beta": 125.46}, "sites": [["Li", "2a", 0, 0, 0], ["Sr", "4i", 0.2503, 0, 0.7492], ["I", "2d", 0, 0.5, 0.5], ["O", "4i", 0.2644, 0, 0.2213], ["O", "8j", 0.0224, 0.2632, 0.2884]], "relaxed_in": "r²SCAN", "before_relaxation": {"source": "a calculated one from the Open Quantum Materials Database", "space_group": "C2/m", "cell": {"a": 9.657, "b": 5.556, "c": 5.613, "beta": 125.48}, "sites": [["Li", "2a", 0, 0, 0], ["Sr", "4i", 0.2506, 0, 0.749], ["I", "2d", 0, 0.5, 0.5], ["O", "4i", 0.2623, 0, 0.2152], ["O", "8j", 0.0243, 0.2606, 0.2877]]}}, "notes_on_the_results": {"notes": ["Through its 6 O, Li shares faces with 8 Sr, and corners with 6 I. Through its 12 O, Sr shares faces with 4 Li, 6 Sr and 4 I, and corners with 12 Sr. Through its 6 O, I shares faces with 8 Sr, and corners with 6 Li.", "Another structure of this formula, one from OQMD in space group P-1, is level with the crystal, and has nearly the same volume.", "No moments survive from a start with parallel spins.", "The band gap is direct, at Γ."]}, "run_times": {"relaxation_and_ground_state": ["The learned potential PET-MAD, first guess at the structure, which DFT may not use (10 atoms): 17 s on 4 vCPUs (AMD EPYC).", "r²SCAN single point, 3 runs (10 atoms): from 6 s (48 k-points) to 14 s (300 k-points) on 4 vCPUs (Intel Xeon), summing to 30 s.", "r²SCAN relaxation (10 atoms, 4×4×4 k-mesh, 6 steps): 12 s on 4 vCPUs (Intel Xeon).", "r²SCAN single point with band energies, 2 runs (10 atoms, 4×4×4 k-mesh): 11 s (bands at 142 k-points) and 12 s (bands at 25 k-points) on 4 vCPUs.", "r²SCAN+SOC single point with band energies (10 atoms, 48 k-points, bands at 11 k-points): 15 s on 4 vCPUs (Intel Xeon).", "Together these used 6.5 vCPU-minutes."]}}